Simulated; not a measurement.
{"formula": "Ba3Bi2RuO9", "space_group": "P-1", "property": "magnetic ground state among collinear orders", "method": {"name": "r²SCAN", "program": "dft", "known_error": "On insulators without a U in our tests, it told rightly whether a magnet has a net moment or is an antiferromagnet in 124 of 135, missed measured ordered moments by 0.4 μB on average, and gave an order to 9 of 22 that really have none. Its competing phases and elements may have used one too. Put on one zero, their energies agreed within 0.13 meV per atom in nine of ten, but about one magnetic run in fifty ended in another state."}, "notes": ["The moments are spins alone, and a site's is that within a sphere whose radius is about 0.4 of its atom's shortest bond. That holds only a third to three quarters of a 4d or 5d ion's spin.", "A label such as O1 counts that element's sites, in the structure's order.", "The values with spin–orbit coupling rest on a further run, with no atom moved and the spins started along c. All the others leave it out.", "With spin–orbit coupling a gap in r²SCAN is usually too narrow, so it needn't be nearer the real one than the gap without.", "The magnetic orders were compared without spin–orbit coupling, which is strong on Ru, and can change which is lowest."], "caution": "Some of these results are doubtful; see the notes after them.", "structure": {"cell": {"a": 6.026, "b": 8.602, "c": 10.51, "alpha": 65.68, "beta": 72.88, "gamma": 89.48}, "sites": [["Ba", "2i", 0.1787, 0.4173, 0.6565], ["Ba", "2i", 0.1741, 0.9297, 0.6578], ["Ba", "2i", 0.5003, 0.7616, 0.0049], ["Bi", "1a", 0, 0, 0], ["Bi", "1c", 0, 0.5, 0], ["Bi", "2i", 0.3282, 0.3303, 0.33], ["Ru", "2i", 0.3315, 0.8344, 0.3331], ["O", "2i", 0.0079, 0.7533, 0.4647], ["O", "2i", -0.0298, 0.7296, 0.0241], ["O", "2i", 0.088, 0.3913, 0.1974], ["O", "2i", 0.212, 0.9284, 0.1623], ["O", "2i", 0.3534, 0.6139, 0.3196], ["O", "2i", 0.3469, 0.0761, 0.8065], ["O", "2i", 0.3076, 0.0579, 0.3511], ["O", "2i", 0.3571, 0.5844, 0.8732], ["O", "2i", 0.4543, 0.7465, 0.4989]], "relaxed_in": "r²SCAN", "starting_structure": "a calculated one from the Materials Project"}, "values": {"magnetic_order": "antiferromagnetic", "kind_of_order_is_decided_in_this_method": true, "net_moment_μB_per_formula_unit": 0.0, "site_moments_μB": {"Ru": [1.62, -1.62], "O1": [0.11, -0.11], "O4": [0.1, -0.1], "O5": [0.12, -0.12], "O6": [0.11, -0.11], "O7": [0.08, -0.08], "O9": [0.13, -0.13]}, "with_spin_orbit": {"sizes_of_spin_moments_μB": {"Ru": 1.61}}, "without_it_on_the_same_k_points": {"sizes_of_spin_moments_μB": {"Ru": 1.62}}, "list_of_orders": [{"order": "the ground state's order (spins opposed in 1/3 of the Ru–Ru pairs at 6.02 Å and all at 6.05 Å)", "energy_meV_per_magnetic_atom": -12.4}, {"order": "spins opposed in all of the Ru–Ru pairs at 6.02 Å and all at 6.05 Å", "energy_meV_per_magnetic_atom": -12.2}, {"order": "spins opposed in 2/3 of the Ru–Ru pairs at 6.02 Å and all at 6.05 Å", "energy_meV_per_magnetic_atom": -12.1}, {"order": "spins opposed in all of the Ru–Ru pairs at 6.02 Å and none at 6.05 Å", "energy_meV_per_magnetic_atom": -11.4}, {"order": "parallel spins", "energy_meV_per_magnetic_atom": 0}]}, "ground_state": {"method": "r²SCAN", "program": "dft", "energy_above_hull_meV_per_atom": 2}, "notes_on_the_results": {"notes": ["By their coarse meshes of k-points, the list's energies can be several meV off.", "Spins are opposed in 1/3 of the Ru–Ru pairs at 6.02 Å and in all at 6.05 Å. The spins form alternating (001) layers, 3.0 to 6.0 Å apart. With its spins parallel, the net moment is 3.00 μB per formula unit, which counts the spin outside the spheres too.", "This is the lowest state found from 17 collinear starts. The list's distances and energies, per Ru, are from rougher runs with fewer k-points, on the structure relaxed from parallel spins. With the full k-points, and relaxed only where that promised a gain, this state lies 12.4 meV per Ru below parallel spins. Relaxing this order promised next to no gain, so its structure is the one to which the parallel start relaxed. The list leaves out further states, from −11.3 up.", "Without a U, the gap in r²SCAN of a compound with moments on an open d shell can be several times too narrow."]}}